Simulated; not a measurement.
{"formula": "HgZnS2", "space_group": "Pmn2_1", "property": "orbital make-up of the electronic states", "method": {"name": "r²SCAN, with Löwdin's projections of the states", "program": "our DFT code", "known_error": "In our tests on 61 crystals, our DFT code and VASP agreed within 0.05 eV on a centre and 1 point on a share nine times in ten, but another choice of orbitals often changes a share by 10 to 60% of itself, and typically moves a centre by 0.1 eV, or by 0.3 for an early metal's d and 0.7 for a metal's p."}, "notes": ["Our DFT code projects the states on free atoms' orbitals, made orthogonal by Löwdin's method, and our own script averages over energy, so counts and shares are approximate.", "A shell's centre is the mean energy of the middle 80% of its filled states, over all its element's atoms, and its marks are the means around their 10% and 90% points. Its count includes its share of the bonds, so a formally empty shell has one too.", "In our tests against measurement (in arXiv:1505.05245 and arXiv:2007.11150), r²SCAN put the d states of Zn and Cd 1.6 to 3.2 eV too high.", "Energies are from the valence-band top, and states are counted down to −17 eV. A shell may have gaps between its marks, so its centre is a mean and needn't be a level. Weight in a distant band can pull a mark far out, and the centre too.", "The shares of the highest filled and the lowest empty state are means over any states that are degenerate with them. Those within 0.3 eV can differ, since a flatter band nearby can outweigh that state.", "These states are calculated without spin–orbit coupling, which would split Hg 5d."], "caution": "Some of these results are doubtful; see the notes after them.", "structure": {"cell": {"a": 3.957, "b": 7.012, "c": 6.495}, "sites": [["Hg", "2a", 0, 0.1002, 0], ["Zn", "2a", 0, 0.4212, 0.4962], ["S", "2a", 0, 0.1066, 0.6062], ["S", "2a", 0, 0.4409, 0.1331]], "relaxed_in": "r²SCAN", "starting_structure": "a calculated one from the Alexandria database"}, "values": {"filled_shells": {"Hg 5d": {"electrons_per_atom": 10.0, "centre_eV": -6.48, "lower_mark_eV": -7.0, "upper_mark_eV": -4.6}, "Zn 3d": {"electrons_per_atom": 10.0, "centre_eV": -6.53, "lower_mark_eV": -6.9, "upper_mark_eV": -5.7}, "S 3p": {"electrons_per_atom": 5.1, "centre_eV": -2.84, "lower_mark_eV": -6.4, "upper_mark_eV": -0.9}}, "shares_within_0.3_eV_of_the_valence_band_top_percent": {"S 3p": 85, "Hg 5d": 10, "Zn 3d": 2, "the rest": 2}, "shares_within_0.3_eV_of_the_conduction_band_bottom_percent": {"S 3p": 16, "the rest": 83}, "shares_of_the_highest_filled_state_percent": {"S 3p": 87, "Hg 5d": 11, "Zn 3d": 2, "the rest": 1}, "shares_of_the_lowest_empty_state_percent": {"S 3p": 7, "the rest": 93}}, "ground_state": {"method": "r²SCAN", "program": "our DFT code", "energy_above_hull_meV_per_atom": 39, "magnetic_order": "none"}, "notes_on_the_results": {"notes": ["At the conduction-band bottom the band is so light that few k-points lie near it, so the shares within 0.3 eV of it may be off by 10 points.", "The rest of the states lies in shells that aren't named, such as most elements' outer s, or in no orbital, as between the atoms. At the conduction-band bottom it is so large that the named shells are a poor description. Most metals' empty p shells aren't projected on, so their neighbours' counts and shares take in part of that weight.", "The remaining notes are on the crystal's structure and ground state.", "Another structure of this formula, one built by analogy in space group P-4m2, lies 5 meV per atom below the crystal.", "Without spin–orbit coupling, a narrow gap in r²SCAN of a compound of Sb, Te, Hg or Tl can be too wide as well as too narrow."]}, "run_times": {"this_property": ["Our DFT code, r²SCAN single point with density of states (8 atoms, 160 k-points, 1,008-point k-mesh for the density of states): 18 s on 16 vCPUs (AMD EPYC)."]}}